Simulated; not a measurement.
{"formula": "SrClF", "space_group": "P4/nmm", "property": "point defect", "of": {"defect": "interstitial F"}, "method": {"name": "HSE06 supercell at one k-point, with the atoms held where r²SCAN left them after a search in PBEsol, and corrected for its size", "program": "VASP 6.6.1, with our DFT code for the band gap and the permittivities, and pydefect 0.10.1 for the correction"}, "notes": ["Only its likeliest places were calculated, so a lower one may have been missed. Only the nearest neighbours are listed, so longer bonds may be left out.", "The remaining notes are on the crystal's structure and ground state.", "The gap of a halide in r²SCAN is typically 25 to 35% too narrow, by our tests."], "caution": "Some of these results are doubtful; see the notes after them.", "values": {"host_band_gap_eV": 7.37, "stable_charges": null, "transition_levels": [{"charges": "+3/+1", "above_valence_band_eV": null, "below_conduction_band_eV": null}, {"charges": "+1/-1", "above_valence_band_eV": 1.95, "below_conduction_band_eV": 5.41}]}, "structure": {"origin_choice": 2, "cell": {"a": 4.124, "c": 6.98}, "sites": [["Sr", "2c", 0.25, 0.25, 0.2002], ["Cl", "2c", 0.25, 0.25, 0.6453], ["F", "2a", 0.75, 0.25, 0]], "relaxed_in": "r²SCAN", "starting_structure": "a measured one from the Crystallography Open Database"}, "ground_state": {"method": "r²SCAN", "program": "our DFT code", "energy_above_hull_meV_per_atom": 0, "magnetic_order": "none"}, "notes_on_the_results": {"notes": ["Charges from +3 to −1 were calculated, in a supercell of 48 atoms whose images lie 10.8 Å apart. There, at one mean-value k-point, away from Γ, VASP relaxed 16 defect structures with PBEsol, and then, with r²SCAN, the best at each charge that the defect held. A relaxation stops, often at its first step in the second functional, once it is predicted to gain under 4 meV more in the first or 8 meV in the second, and that gain is counted. One that runs out of steps may have up to 50 meV left. The size correction (after Kumagai and Oba) uses a static permittivity of 8.1.", "VASP then ran HSE06 on four of the defect's structures and on the perfect cell, with the atoms held. Those are the states that were stable in r²SCAN or might become so, and the hybrid hasn't tested any other charge. The valence-band top is the perfect cell's highest level, moved by r²SCAN's step from its k-point to the true top, and the gap of 7.4 eV is HSE06's by our DFT code.", "The study in r²SCAN has these doubts. At a charge of +3, but for the move of the valence-band top to HSE06's, holes are bound hardly more deeply than in the perfect crystal, if at all, and may lie on the host. So that charge isn't counted. Whether a charge more positive than +1 is stable isn't known, since that turns on an energy that this method can't give. The hybrid ran only on its structures, so a level beside a charge of +3 isn't settled here either.", "As the Fermi level rises through the gap, the defect's charge seems to go from +3 to +1, then −1. (+3/+1) isn't settled: at a charge of +2, its electron might trap itself in so polar a crystal, and no distortion that would trap it was calculated. Whatever that state's energy, the charges +3 and +1 cross 0.14 eV above the valence-band top and 7.22 eV below the conduction-band bottom. The charge of +1 may not be stable at all, since the state at a charge of +2 may lie lower. (+1/−1) lies 1.95 eV above the valence-band top and 5.41 eV below the conduction-band bottom. It takes more than one electron at once (negative U), and there the charge 0 lies 0.15 eV higher.", "Counting from the valence-band top, the study from r²SCAN's energies, in the same gap, has (+3/+1) unsettled at 0.02 eV; (+1/0) at 1.83 eV; (0/−1) at 1.99 eV. Not all of that study's levels are settled.", "At a charge of −1, it has 2 Sr at 2.31 Å, 2 Cl at 2.64 Å and 1 F at 2.80 Å. At a charge of +1, it has 1 Cl at 1.90 Å, and one Cl atom has moved 1.2 Å away from it. At a charge of +3, it has 1 Cl at 1.95 Å, and one F atom has moved 1.8 Å off its site.", "At a charge of +3 at least one starting structure didn't settle, or rearranged the whole cell, and is left out.", "HSE06 often makes so wide a gap too narrow, by a few tenths of an eV or, in the widest, by over 2 eV, so levels may lie further from one edge or both than is given, and one just inside the true gap may be missed."], "on_the_method": {"known_error": "This sort of defect wasn't checked systematically, but donors' levels deeper than 0.1 eV were 0.3 eV from measured ones on average, and anion vacancies' 0.5 eV."}}, "run_times": {"this_property": ["Our DFT code, r²SCAN single point (6 atoms, 72 k-points): 8 s on 4 vCPUs (Intel Xeon).", "Our DFT code, HSE06 single point (6 atoms, 75 k-points): 8 s on 16 vCPUs (Intel Xeon).", "Our DFT code, r²SCAN single point with band energies (6 atoms, 245 k-points, bands at 4 k-points): 9 s on 4 vCPUs (Intel Xeon).", "Our DFT code, r²SCAN DFPT Γ-point phonons, permittivity and Born charges with their ground state (6 atoms, 72 k-points, further k-points of its own for the field's response): 15 s on 4 vCPUs (AMD EPYC).", "pydefect, finite-size charge corrections, 22 runs: 2 to 3 s each on 4 vCPUs (AMD EPYC), summing to 49 s.", "Its runs, timed or not, include those on the perfect crystal, and the semilocal search for the defect's structures."]}}